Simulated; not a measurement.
{"formula": "Zn2V2O7", "space_group": "C2/c", "property": "orbital make-up of the electronic states", "method": {"name": "r²SCAN, with Löwdin's projections of the states", "program": "our DFT code", "known_error": "In our tests on 61 crystals, our DFT code and VASP agreed within 0.05 eV on a centre and 1 point on a share nine times in ten, but another choice of orbitals often changes a share by 10 to 60% of itself, and typically moves a centre by 0.1 eV, or by 0.3 for an early metal's d and 0.7 for a metal's p."}, "notes": ["Our DFT code projects the states on free atoms' orbitals, made orthogonal by Löwdin's method, and our own script averages over energy, so counts and shares are approximate.", "A shell's centre is the mean energy of the middle 80% of its filled states, over all its element's atoms, and its marks are the means around their 10% and 90% points. Its count includes its share of the bonds, so a formally empty shell has one too.", "What a shell has below the lowest energy that is counted, as in the 2s bands of N, O and F, is left out, so its count can be short.", "In our tests against measurement (in arXiv:1505.05245 and arXiv:2007.11150), r²SCAN put the d states of Zn and Cd 1.6 to 3.2 eV too high.", "Energies are from the valence-band top, and states are counted down to −12 eV, or −17 for Zn 3d. A shell may have gaps between its marks, so its centre is a mean and needn't be a level. Weight in a distant band can pull a mark far out, and the centre too.", "The shares of the highest filled and the lowest empty state are means over any states that are degenerate with them. Those within 0.3 eV can differ, since a flatter band nearby can outweigh that state.", "The rest of the states lies in shells that aren't named, such as most elements' outer s, or in no orbital, as between the atoms. Most metals' empty p shells aren't projected on, so their neighbours' counts and shares take in part of that weight.", "The remaining notes are on the crystal's structure and ground state.", "In our tests on thirteen oxides of pentavalent V, the gap in r²SCAN was from 13% narrower than the measured one to 30% wider, and more often wider."], "values": {"filled_shells": {"Zn 3d": {"electrons_per_atom": 9.9, "centre_eV": -4.25, "lower_mark_eV": -5.2, "upper_mark_eV": -1.9}, "V 3d": {"electrons_per_atom": 2.9, "centre_eV": -3.41, "lower_mark_eV": -5.1, "upper_mark_eV": -1.6}, "O 2p": {"electrons_per_atom": 4.9, "centre_eV": -2.56, "lower_mark_eV": -5.0, "upper_mark_eV": -0.6}}, "shares_within_0.3_eV_of_the_valence_band_top_percent": {"O 2p": 80, "Zn 3d": 16, "V 3d": 2, "the rest": 2}, "shares_within_0.3_eV_of_the_conduction_band_bottom_percent": {"V 3d": 74, "O 2p": 18, "the rest": 8}, "shares_of_the_highest_filled_state_percent": {"O 2p": 80, "Zn 3d": 16, "V 3d": 2, "the rest": 1}, "shares_of_the_lowest_empty_state_percent": {"V 3d": 76, "O 2p": 15, "the rest": 9}}, "structure": {"cell": {"a": 7.466, "b": 8.264, "c": 10.099, "beta": 111.62}, "sites": [["Zn", "8f", 0.1774, 0.0744, 0.4792], ["V", "8f", 0.2439, 0.2546, 0.7937], ["O", "4e", 0, 0.6887, 0.25], ["O", "8f", 0.1108, 0.0962, 0.1048], ["O", "8f", 0.2151, 0.2704, 0.3617], ["O", "8f", 0.2162, 0.4167, 0.1143]], "relaxed_in": "r²SCAN", "starting_structure": "a calculated one from the Materials Project"}, "ground_state": {"method": "r²SCAN", "program": "our DFT code", "energy_above_hull_meV_per_atom": 0, "magnetic_order": "none"}, "run_times": {"this_property": ["Our DFT code, r²SCAN single point with density of states (22 atoms, 75 k-points, 726-point k-mesh for the density of states): 53 s on 16 vCPUs (AMD EPYC)."]}}